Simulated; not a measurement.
{"formula": "Sr2GaIrO6", "space_group": "P2_1/c", "property": "Mössbauer parameters", "of": {"nucleus": "193Ir"}, "method": {"name": "r²SCAN", "program": "dft", "known_error": "These runs use the DFT code's usual PAW data, as the ground state did."}, "notes": ["The hyperfine field rests on the calculated magnetic order, leaves out its orbital and dipolar parts, which can be as large, and isn't given as a value. It has hardly been tested at this nucleus, and may be several times off.", "Spin–orbit coupling is left out, which can move the gradients at and beside Ir. In our tests it moved some heavy elements' by next to nothing, and Bi's in Bi₂Se₃ by over half.", "The gradients are those of the magnetic state, whose order, uneven filling of the orbitals or slight distortion can give a site a gradient or an asymmetry that the structure's symmetry forbids.", "The gradient at Ir depends on how its open d shell is filled, which spin–orbit coupling, left out here, can change. In our tests on four salts of Fe with nearly degenerate d orbitals, the splittings were mostly 1.6 to 3 times too large.", "A range runs over a site's atoms, which the magnetic state makes differ.", "The remaining notes are on the crystal's structure and ground state.", "The crystal's structure is within 0.1 Å of space group C2/m.", "The magnetic orders were compared without spin–orbit coupling, which is strong on Ir, and can change which is lowest.", "r²SCAN can choose the wrong magnetic order, or give one to a crystal that really has none."], "caution": "The crystal's structure or ground state is in some doubt; see the notes after the results.", "values": {"sites": {"Ir": {"isomer_shift_mm_per_s": {"from": -0.34, "to": -0.24}, "quadrupole_splitting_mm_per_s": {"from": 3.19, "to": 3.37}, "Vzz_1e21_V_per_m2": {"from": 20.6, "to": 21.6}, "asymmetry": {"from": 0.2, "to": 0.27}, "Vzz_axis": "towards a neighbouring O", "contact_hyperfine_field_T": null}}}, "structure": {"cell": {"a": 5.562, "b": 5.5, "c": 9.588, "beta": 125.4}, "sites": [["Sr", "4e", 0.2511, -0.0002, 0.7498], ["Ga", "2a", 0, 0, 0], ["Ir", "2d", 0.5, 0, 0.5], ["O", "4e", 0.1963, 0.002, 0.2475], ["O", "4e", 0.2799, 0.7455, 0.0241], ["O", "4e", 0.278, 0.247, 0.0297]], "relaxed_in": "r²SCAN", "starting_structure": "a calculated one from the Alexandria database"}, "ground_state": {"method": "r²SCAN", "program": "dft", "energy_above_hull_meV_per_atom": 16, "magnetic_order": "antiferromagnetic"}, "notes_on_the_results": {"notes": ["The parameters are for atoms at rest. Velocities are for the γ ray of 73 keV. The splitting has the sign of eQVzz, for the ground level's tabulated quadrupole moment Q of +751 mb (Stone, IAEA, INDC(NDS)-0833, 2021).", "At Ir the calculation gives a contact hyperfine field of size 59.1 to 64.0 T.", "By Löwdin's projections in the DFT code, Ir's d orbitals hold 6.78 electrons, and dxy + dx²−y² − (dxz + dyz)/2 − dz² is +0.44, with z along the axis of Vzz. These counts move charge from anions to cations, so they compare only between sites with like neighbours, and to about 0.03 electron. A positive imbalance makes Vzz more positive, but uneven p orbitals, which aren't counted, often outweigh it.", "The isomer shift is against Ir metal, from the density at the nucleus by a straight line that is fitted to the measured shifts of 7 sites. So few sites make the known error itself unsure, and five of them are complex ions, which we calculated in salts of our own choice.", "The remaining notes are on the crystal's structure and ground state.", "In its magnetic order, a distortion strains the crystal by up to 0.2% and shifts atoms by up to 0.04 Å, which is averaged out in the structure that is given.", "Without a U, the gap in r²SCAN of a compound with moments on an open d shell can be several times too narrow.", "By the formula's charges, its Ir has four 5d electrons, and in an octahedron spin–orbit coupling usually leaves such an ion with no moment (J = 0). So the real crystal may well have no moments on Ir, and no order of them. In our tests K₂OsBr₆ and Ba₂YIrO₆ kept their moments even with the coupling, though both are really non-magnetic (Warzanowski et al., doi:10.1103/PhysRevB.108.125120, 2023; and Hammerath et al., arXiv:1707.06027, 2017).", "We don't give the band gap with spin–orbit coupling, which is in doubt."]}, "run_times": {"this_property": ["r²SCAN single point with electric field gradients (40 atoms, 90 k-points, spin-polarised): 44 s on 16 vCPUs (Intel Xeon).", "r²SCAN single point (40 atoms, 90 k-points, spin-polarised): 90 s on 16 vCPUs (AMD EPYC).", "Together these used 36 vCPU-minutes."]}}